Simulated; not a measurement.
{"formula": "Ba2Pd3Ga5", "space_group": "Ibam", "property": "optical response and colour of a metal", "method": {"name": "r²SCAN", "program": "dft", "known_error": "In our tests on 21 metals, its reflectance near 633 nm missed the measured one by 4 percentage points in the median, but by 19 to 28 in copper, TiN and AuAl₂, and in an earlier test by 38 in VN."}, "notes": ["The spectrum is that of independent particles, without local fields or spin–orbit coupling. The free electrons' damping isn't calculated, but taken as 0.1 eV. The transitions between bands are smeared by 0.1 eV, and their lifetimes, which would smooth peaks and dips, are left out.", "A reflectance is a flat surface's at normal incidence, and the colour is that of its mirror reflection in daylight. They and ε are means over polarisations. The film is free-standing and has that mean ε, and the sunlight is AM1.5G. The sphere is far smaller than the wavelength, and a value for a range is a mean over photon energy.", "The lowest plasmon is taken as the first energy at which ε₁ rises through zero with an ε₂ under 2, or under 5 if that zero is sharp. The strongest peak of energy loss can lie far higher. Over 8 eV ε₁ often grazes zero, so the plasmon can be many eV wide, and another zero could have counted. Its energy hasn't been tested against measurement."], "values": {"unscreened_plasma_energy_of_free_electrons_eV": 2.93, "least_unscreened_plasma_energy_over_polarisations_eV": 2.24, "polarisation_of_plasmon_and_onset": "along c", "lowest_plasmon_eV": 11.67, "interband_onset_eV": null, "reflectance_percent": {"450 nm": 44, "550 nm": 59, "633 nm": 64, "650 nm": 64}, "permittivity_at_633_nm": {"ε1": -8.2, "ε2": 13}, "interband_ε2": {"0.5 eV": 96, "0.75 eV": 63, "1 eV": 45, "1.25 eV": 32, "1.5 eV": 22, "2 eV": 13, "3 eV": 7.2, "5 eV": 5.3}, "plasmonic_quality_−ε1/ε2_at_633_nm": 0.63, "colour_CIELAB": {"L*": 81, "a*": -1, "b*": 14, "C*": 14}, "sunlight_absorbed_by_an_opaque_piece_percent": 36, "daylight_through_a_10_nm_film_percent": 36, "width_of_hyperbolic_range_eV": 0.0, "absorption_of_a_small_sphere_in_water_um2_per_um3": {"400 to 700 nm": 27, "700 to 1350 nm": 4.6}, "mean_interband_ε2_from_800_to_2500_nm": 48}, "structure": {"cell": {"a": 10.867, "b": 13.011, "c": 6.067}, "sites": [["Ba", "8j", 0.2305, 0.3673, 0], ["Pd", "4a", 0, 0, 0.25], ["Pd", "8j", 0.1023, 0.6357, 0], ["Ga", "4b", 0.5, 0, 0.25], ["Ga", "8g", 0, 0.2212, 0.25], ["Ga", "8j", 0.1435, 0.1048, 0]], "relaxed_in": "r²SCAN", "starting_structure": "a calculated one from the Alexandria database"}, "ground_state": {"method": "r²SCAN", "program": "dft", "energy_above_hull_meV_per_atom": 33, "magnetic_order": "none"}, "notes_on_the_results": {"notes": ["The free electrons' plasma energy is 2.93 eV (2.2 along a, 2.9 along b and 3.6 along c). The plasmon is given for light polarised along c, where the crystal conducts best. With the transitions between bands, the lowest plasmon lies at 11.67 eV, where that polarisation's ε₁ rises through zero and ε₂, with the free electrons' part, is 1.0.", "For light polarised along c, the ε₂ of the transitions between bands is already over 1 at 0.3 eV, the lowest energy that is looked at, so no onset is given. A clear window, in which it stays under 1 just above the plasmon, is looked for only where the plasmon lies under 5 eV.", "At 633 nm, by axis, ε is −9.7 + 12i along a, −10 + 10i along b and −5.0 + 16i along c. Depending on the polarisation, it reflects 66% along a, 68% along b and 57% along c, a contrast of 10 points by the unrounded values.", "The absorption of a small sphere of it in water has no strong, clear peak between 0.5 and 5 eV, but rises to 82 μm² per μm³ by 5 eV. The sphere's plasmon needs ε₁ near −3.5 and a small ε₂.", "From 2.90 eV to 4.20 eV, ε₁ is negative for one polarisation and positive for another, and that is the widest of several such stretches. But to count as hyperbolic it has to be larger in size than ε₂ in both, and no such range is 0.05 eV wide. Within that stretch it comes nearest at 3.16 eV, where ε is 2.1 + 6.7i along a, 0.37 + 6.4i along b and −4.3 + 8.3i along c."]}, "run_times": {"this_property": ["r²SCAN single point with independent-particle optics (20 atoms, 144 k-points, 313 bands, k·p interpolation between the k-points): 3.2 min on 16 vCPUs (Intel Xeon)."]}}